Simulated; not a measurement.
{"formula": "Ti2In5", "space_group": "P4/mbm", "property": "vacancy", "of": {"defect": "Ti vacancy", "charge": 0}, "method": {"name": "r²SCAN supercell, relaxed in a fixed cell", "program": "dft", "known_error": "In 25 pure metals the vacancy's energy was 0.3 eV from the measured one on average and up to 1.1 eV off; no alloy or metallic compound was checked, and of magnetic compounds only two oxides, whose O vacancies were 0.3 and 0.9 eV too high."}, "notes": ["It is in an antiferromagnetic supercell of 56 atoms that repeats every 11.7 Å.", "In the compound the chemical potential of Ti is at most its element's, and wherever it is lower, the vacancy costs less by as much.", "The remaining notes are on the crystal's structure and ground state.", "r²SCAN can give a metal moments that are too large, or that the real one lacks, and can choose the wrong order."], "values": {"formation_energy_with_its_atom_put_in_its_element_eV": 1.39, "the_same_with_no_atom_moved_eV": 1.53, "element_as": "ω-Ti (space group P6/mmm, lower in r²SCAN than its usual form)", "change_of_net_moment_muB": 1.4}, "structure": {"cell": {"a": 10.026, "c": 3.004}, "sites": [["Ti", "4g", 0.1798, 0.6798, 0], ["In", "2c", 0, 0.5, 0.5], ["In", "8j", 0.064, 0.207, 0.5]], "relaxed_in": "r²SCAN", "starting_structure": "a measured one from the Crystallography Open Database"}, "ground_state": {"method": "r²SCAN", "program": "dft", "energy_above_hull_meV_per_atom": 0, "magnetic_order": "antiferromagnetic"}, "notes_on_the_results": {"notes": ["Relaxing moves the nearest atoms: 10 In by 0.05 Å inwards on average; 2 Ti by 0.04 Å outwards on average.", "A learned potential (PET-OMat) gave DFT its first guess, and found no other low minimum by pushing the atoms around this vacancy."]}, "run_times": {"this_property": ["The learned potential PET-OMat, relaxations of a supercell with a vacancy (55 atoms, 1 defect position): 24 s on 16 vCPUs (Intel Xeon).", "r²SCAN relaxation in a fixed cell, 2 runs (3×3×3 k-mesh, spin-polarised): 10 min (55 atoms, 4 steps) and 14 min (56 atoms, 3 steps) on 16 vCPUs (AMD EPYC).", "r²SCAN single point, 3 runs (spin-polarised): from 63 s (14 atoms, 500 k-points) to 23 min (55 atoms, 5×5×5 k-mesh) on 16 vCPUs (AMD EPYC), summing to 29 min.", "r²SCAN single point (14 atoms, 108 k-points, spin-polarised): 50 s on 4 vCPUs (AMD EPYC).", "Together these used 14 vCPU-hours.", "Its runs, timed or not, include those on the perfect crystal, but not any shared ones behind its element's energy."]}}